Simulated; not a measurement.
{"formula": "Rh", "space_group": "Fm-3m", "property": "vacancy", "of": {"defect": "Rh vacancy", "charge": 0}, "method": {"name": "r²SCAN supercell, relaxed in a fixed cell", "program": "dft", "known_error": "In 25 pure metals the vacancy's energy was 0.3 eV from the measured one on average and up to 1.1 eV off; no alloy or metallic compound was checked, and of magnetic compounds only two oxides, whose O vacancies were 0.3 and 0.9 eV too high."}, "notes": ["It is in a supercell of 48 atoms that repeats every 9.3 Å."], "caution": "The crystal's structure or ground state is in some doubt; see the notes after the results.", "structure": {"cell": {"a": 3.8}, "sites": [["Rh", "4a", 0, 0, 0]], "relaxed_in": "r²SCAN", "starting_structure": "a measured one from the Crystallography Open Database"}, "values": {"formation_energy_with_its_atom_put_in_its_element_eV": 1.78, "the_same_with_no_atom_moved_eV": 1.9, "element_as": "fcc Rh (space group Fm-3m)", "change_of_net_moment_muB": 0.0}, "measured": ["Measured on Rh (Fm-3m): vacancy formation energy 1.9 eV (from non-linear high-temperature specific heat, modulation calorimetry).", "Measured on Rh (Fm-3m): vacancy formation energy 1.71 eV."], "ground_state": {"method": "r²SCAN", "program": "dft", "energy_above_hull_meV_per_atom": 0, "magnetic_order": "none"}, "notes_on_the_results": {"notes": ["Relaxing moves the nearest atoms: 12 Rh by 0.04 Å inwards on average.", "A learned potential (PET-OMat) gave DFT its first guess, and found no other low minimum by pushing the atoms around this vacancy.", "The remaining notes are on the crystal's structure and ground state.", "Learned potentials relaxed some other structures of this formula and put them higher, and DFT didn't calculate them, so one may still be lower."]}, "run_times": {"this_property": ["The learned potential PET-OMat, relaxations of a supercell with a vacancy (47 atoms, 1 defect position): 22 s on 16 vCPUs (AMD EPYC).", "r²SCAN relaxation in a fixed cell, 2 runs (3×3×3 k-mesh): 84 s (47 atoms, 3 steps) and 2.1 min (48 atoms, 4 steps) on 16 vCPUs (AMD EPYC).", "r²SCAN single point, 4 runs (47 atoms): from 32 s (3×3×3 k-mesh) to 10 min (252 k-points) on 16 vCPUs (AMD EPYC), summing to 16 min.", "r²SCAN single point, 2 runs (1 atom): 3 s (1,296 k-points) and 33 s (12,096 k-points) on 4 vCPUs (AMD EPYC).", "Together these used 5.3 vCPU-hours.", "Its runs, timed or not, include those on the perfect crystal, but not any shared ones behind its element's energy."]}}